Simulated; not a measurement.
{"formula": "AgInBi2", "space_group": "P4/mmm", "property": "relaxed structure and formation energy", "method": {"name": "r²SCAN+rVV10", "program": "dft"}, "notes": ["A learned potential took the relaxation's first steps, and DFT finished it. No distortion of lower symmetry was looked for, except any that an order of spins or orbitals brings, so the crystal may be unstable against one.", "The values with spin–orbit coupling rest on a further run, with no atom moved. All the others leave it out.", "The hull is built from a list of measured and predicted phases of these elements, in the same method. Most of those were relaxed by a learned potential and then loosely by DFT, which in a few left the potential's cell as it was.", "In our tests the cohesive energies of 22 transition metals missed by 0.4 eV per atom on average, and a compound carries its elements' errors in proportion.", "Without spin–orbit coupling, which lowers free atoms of Tl, Pb, Bi and Po, the cohesive energy is too high.", "The states at the Fermi level are averaged over about 0.1 eV.", "The formation energy is relative to fcc Ag, fcc In and rhombohedral Bi.", "Our list of phases has no other structure of this formula, so none was compared."], "values": {"formation_energy_eV_per_atom": 0.121, "energy_above_hull_meV_per_atom": 155, "cohesive_energy_eV_per_atom": 2.61, "band_gap_eV": 0.0, "states_at_fermi_level_per_eV_per_atom": 0.38, "unenhanced_sommerfeld_coefficient_mJ_per_K2_per_mol_of_atoms": 0.9, "density_g_per_cm3": 10.03, "volume_Å3_per_atom": 26.52, "magnetic_order": "none", "formation_energy_with_spin_orbit_eV_per_atom": 0.131, "band_gap_with_spin_orbit_eV": 0.0, "states_at_fermi_level_with_spin_orbit_per_eV_per_atom": 0.37, "dimensions_of_bonding": 3, "is_polar": false, "nearest_neighbours_Å": {"Ag–Bi": 3.14, "In–In": 3.43}, "neighbours": {"Ag": "8 Bi at 3.14 Å and 4 Ag at 3.43 Å [cuboctahedron]", "In": "4 In at 3.43 Å and 8 Bi at 3.49 Å [cuboctahedron]", "Bi": "4 Ag at 3.14 Å, 4 Bi at 3.43 Å and 4 In at 3.49 Å"}, "lowest_mixture_of_other_formulas": [{"formula": "Ag3In", "space_group": "Pmmn", "share_of_atoms": 0.333, "formation_energy_eV_per_atom": -0.063, "structure_is_by_analogy": true}, {"formula": "InBi", "space_group": "F-43m", "share_of_atoms": 0.333, "formation_energy_eV_per_atom": -0.04, "structure_is_from": "the Materials Project"}, {"formula": "Bi", "share_of_atoms": 0.333}], "energy_above_that_mixture_meV_per_atom": 155}, "structure": {"cell": {"a": 3.427, "c": 9.036}, "sites": [["Ag", "1a", 0, 0, 0], ["In", "1b", 0, 0, 0.5], ["Bi", "2h", 0.5, 0.5, 0.2215]], "relaxed_in": "r²SCAN+rVV10", "before_relaxation": {"source": "a calculated one from the Alexandria database", "space_group": "P4/mmm", "cell": {"a": 3.479, "c": 9.129}, "sites": [["Ag", "1a", 0, 0, 0], ["In", "1b", 0, 0, 0.5], ["Bi", "2h", 0.5, 0.5, 0.2195]]}}, "notes_on_the_results": {"notes": ["The InBi in the mixture lies 13 meV per atom below a measured form, which is in space group P4/nmm (COD 9008957).", "No lower state came from starting with parallel or opposed spins."], "on_the_method": {"known_error": "On compounds with a large volume per atom in our tests, it missed measured formation enthalpies by 0.06 eV per atom and volumes by 1.7% on average. Its competing phases and elements may have used any of our builds. Put on one zero, their energies agreed within 0.13 meV per atom in nine of ten, but about one magnetic run in fifty ended in another state."}}, "run_times": {"relaxation_and_ground_state": ["The learned potential PET-MAD, first guess at the structure, which DFT may not use (4 atoms): 12 s on 4 vCPUs (Intel Xeon).", "r²SCAN+rVV10 single point, 9 runs: from 4 s (4 atoms, 288 k-points, light settings) to 15 s (8 atoms, 144 k-points, spin-polarised, light settings) on 4 vCPUs (AMD EPYC), summing to 80 s.", "r²SCAN+rVV10 relaxation (4 atoms, 384 k-points, 11 steps): 19 s on 4 vCPUs (AMD EPYC).", "r²SCAN+rVV10 relaxation (4 atoms, 1,960 k-points, 9 steps): 21 s on 16 vCPUs (Intel Xeon).", "r²SCAN+rVV10 single point with band energies (4 atoms, 384 k-points, bands at 205 k-points): 9 s on 4 vCPUs (AMD EPYC).", "r²SCAN+rVV10 single point with density of states (4 atoms, 1,600 k-points): 18 s on 4 vCPUs (AMD EPYC).", "r²SCAN+rVV10+SOC single point with density of states (4 atoms, 1,600 k-points): 19 s on 16 vCPUs (AMD EPYC).", "Together these used 20 vCPU-minutes."]}}